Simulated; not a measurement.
{"formula": "C9H9Cl2N3O3S", "space_group": "P-1", "property": "Bader charges", "method": {"name": "r²SCAN+rVV10, with Bader's analysis of the density", "program": "our DFT code", "known_error": "In our tests on over 100 crystals, our DFT code's and VASP's mean charges of an element differed by 0.01 e in the median, and by about 0.3 e at most, in perchlorates, where our DFT code's match a calculation with all the electrons."}, "notes": ["Sites are numbered by element in the order of the structure's list, and are given only where an element's atoms differ by 0.05 e or more.", "A Bader charge is not an oxidation state: in a salt it's usually smaller, and in an alloy it also counts how the atoms share the space.", "Our own script averages the atoms' charges, and gives any maximum of the density on a bond between two like atoms of a non-metal or metalloid to those atoms.", "The remaining notes are on the crystal's structure and ground state.", "In a crystal of molecules, the gap in r²SCAN+rVV10 was typically 35 to 45% narrower than by G₀W₀ in our tests."], "values": {"mean_charges_e": {"C": 0.25, "H": 0.22, "O": -1.41, "N": -0.99, "S": 3.39, "Cl": -0.23}, "charges_of_unlike_sites_e": {"C1": -0.01, "C2": 0.08, "C3": 1.09, "C4": 1.13, "C5": 0.09, "C6": 0.02, "C7": 0.01, "C8": 0.01, "C9": -0.13, "H1": 0.07, "H2": 0.21, "H3": 0.57, "H4": 0.27, "H5": 0.57, "H6": 0.08, "H7": 0.06, "H8": 0.11, "H9": 0.08, "N1": -0.9, "N2": -1.36, "N3": -0.72}, "mean_basin_volumes_Å3": {"C": 9.5, "H": 4.9, "O": 16.8, "N": 13.6, "S": 5.0, "Cl": 30.2}}, "structure": {"cell": {"a": 5.26, "b": 8.195, "c": 13.822, "alpha": 93.25, "beta": 97.06, "gamma": 91.88}, "sites": [["C", "2i", -0.0013, 0.122, 0.1355], ["C", "2i", 0.0807, 0.7925, 0.154], ["C", "2i", 0.1013, 0.1263, 0.6056], ["C", "2i", 0.1139, 0.6548, 0.4155], ["C", "2i", 0.1394, 0.1595, 0.9024], ["C", "2i", 0.1794, 0.9939, 0.9107], ["C", "2i", 0.2223, 0.0752, 0.1902], ["C", "2i", 0.2618, 0.9091, 0.1991], ["C", "2i", 0.4078, 0.2021, 0.2423], ["H", "2i", 0.036, 0.7493, 0.872], ["H", "2i", 0.1414, -0.0017, 0.6097], ["H", "2i", 0.2268, 0.4958, 0.6135], ["H", "2i", 0.2666, 0.5705, 0.4285], ["H", "2i", 0.3016, 0.8903, 0.432], ["H", "2i", 0.349, 0.9553, 0.9544], ["H", "2i", 0.3913, 0.319, 0.2086], ["H", "2i", 0.4311, 0.8683, 0.2425], ["H", "2i", 0.393, 0.8334, 0.753], ["O", "2i", 0.0759, 0.2625, 0.3675], ["O", "2i", 0.4407, 0.0941, 0.4163], ["O", "2i", 0.4939, 0.6134, 0.5967], ["N", "2i", 0.1323, 0.3827, 0.6081], ["N", "2i", 0.1373, 0.8174, 0.4173], ["N", "2i", 0.2721, 0.2476, 0.6214], ["S", "2i", 0.3496, 0.2389, 0.3674], ["Cl", "2i", 0.1305, 0.588, 0.1699], ["Cl", "2i", 0.3588, 0.3024, 0.9638]], "relaxed_in": "r²SCAN+rVV10", "starting_structure": "a measured one from the Crystallography Open Database"}, "ground_state": {"method": "r²SCAN+rVV10", "program": "our DFT code", "energy_above_hull_meV_per_atom": 284, "magnetic_order": "none"}, "notes_on_the_results": {"notes": ["The basins leave out 3% of the cell, where the density is under 0.001 electrons per bohr³.", "The remaining notes are on the crystal's structure and ground state.", "Its volume ends 6% smaller than in the measured structure from which it began. The calculation leaves out thermal and zero-point expansion."]}, "run_times": {"this_property": ["Our DFT code, r²SCAN+rVV10 single point with Bader charges (54 atoms, 72 k-points): 44 s on 16 vCPUs (AMD EPYC)."]}}